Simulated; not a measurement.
{"material": "amorphous Mg₀.₈Al₀.₂O₁.₁ on SiGe₃", "family": "amorphous insulators on silicon, germanium and other cubic channels", "design": {"channel": "SiGe3", "host": "Mg", "guest": "Al", "share": 0.2, "nitrogen": 0}, "what": "one periodic stack of amorphous Mg₀.₈Al₀.₂O₁.₁ and SiGe₃(001), with two interfaces", "formula": "Al14Mg56Ge64O93Si24", "method": "A stack is periodic, with two abrupt interfaces on SiGe₃(001), and has no native oxide, interlayer, hydrogen or fixed charge. The insulator has just enough extra anions to take the electrons of the faces' cut bonds. The channel is an unstrained, ordered cell of eight atoms, and not a random alloy. The insulator was melted and quenched between the faces by the learned potential PET-MAD, with every mass set to 25 u, under restraints that keep the channel whole, its back bonds free of anions, the anions apart and the film unpolarised. Then r²SCAN relaxed it for up to about eight steps at one k-point, with the channel's inner planes held, and lined up the two sides by the potentials at their atoms. The insulator's edges are medians over 6 cells of the glass alone, which PET-MAD quenched and r²SCAN relaxed. They are from PBE0 with 1/ε∞ of exact exchange, in one snapshot of PET-MAD's zero-point and 300 K vibrations. The channel's edges are HSE06's at r²SCAN's lattice, with the valence edge raised as spin–orbit coupling raises r²SCAN's. The code is our DFT code, but for the channel's lattice and spin–orbit shift and the glass's ε∞, which are VASP's.", "check_against_measurements": {"summary": "This method failed its check, against internal photoemission from one group on 12 channels and photoemission from seven groups on silicon. Between channels, a change in the insulator's conduction edge over the channel's valence edge was 0.68 eV off (root mean square), where 0.5 was allowed and predicting no change gives 0.70. A change of insulator was 0.69 eV off for electrons, against 0.64, and 0.87 for holes, against 0.92. Without silica, both were about twice as far off as predicting no change. Against internal photoemission, the conduction edges of insulators other than silica lay 0.5 eV too low on silicon, on average, and 0.5 eV too high on germanium. Barriers for holes were 0.7 eV too high on average, and Al₂O₃'s and HfO₂'s on silicon 0.9 to 2.3 eV too high. Nine of the alloy channels weren't compared, SiGe among them. The channel's gap, which the barrier for electrons subtracts, is unchecked, as are the density, the permittivity and the bonds.", "properties": {}}, "caveats": ["The potential feels no long-range field, and it sets where the ions near the interface end up, and so the interface's dipole. Melting eight pairs again in r²SCAN moved their mean barriers by up to 0.7 eV, and the standard errors leave that out.", "A stack has a gap if r²SCAN gives it over 0.3 eV at its one k-point. The others are averaged in, and the mean is unsound if they are the majority.", "By our own rule, a cell is partly crystallised if its cations' strongest Bragg peak is over half a perfect crystal's. Glassy ones have 0.15 to 0.4 of it, and some lie between.", "The hybrid's gaps of these glasses can miss those of real films by about 2 eV either way. Silica's is 9.9 eV against a measured 8.9 (Afanas'ev and Stesmans, 2000)."], "this_stack": {"electron_barrier_ev": 2.02, "hole_barrier_ev": 3.232, "r2scan_gap_at_one_k_point_ev": 1.047}, "mean_of_all_stacks": {"electron_barrier_ev": 1.978, "hole_barrier_ev": 3.273, "percent_with_a_gap": 100.0}, "partly_crystallised": false, "strongest_bragg_peak_of_the_cations": 0.208, "mean_atom_of_the_channel_faces": {"bonds_to_insulator_anions": 2.062, "bonds_to_insulator_cations": 0.312, "bonds_along_the_face": 0.0, "share_with_under_four_bonds": 0.0}, "largest_force_left_ev_angstrom": 0.341, "quench_ps": 13.8, "structure_from_learned_potential": {"lattice_angstrom": [[11.229, 0.0, 0.0], [0.0, 11.229, 0.0], [0.0, 0.0, 31.668]], "sites_fractional": [["Ge", 0.0251, 0.0352, 0.437], ["Ge", 0.2341, 0.2616, 0.4463], ["Ge", 0.0104, 0.5424, 0.4422], ["Ge", 0.2005, 0.7603, 0.4613], ["Ge", 0.5068, 0.005, 0.4375], ["Ge", 0.7304, 0.2158, 0.4484], ["Ge", 0.5267, 0.5269, 0.4405], ["Ge", 0.7278, 0.7514, 0.4374], ["Ge", 0.3734, 0.1408, 0.4008], ["Ge", 0.3643, 0.6412, 0.4036], ["Ge", 0.8717, 0.133, 0.3967], ["Ge", 0.8624, 0.6267, 0.3963], ["Si", 0.13, 0.3996, 0.399], ["Si", 0.1373, 0.8816, 0.3996], ["Si", 0.6339, 0.3742, 0.4015], ["Si", 0.6236, 0.8842, 0.3915], ["Si", 0.256, 0.0052, 0.3562], ["Si", 0.26, 0.5072, 0.3552], ["Si", 0.755, 0.0031, 0.353], ["Si", 0.7477, 0.4933, 0.3545], ["Ge", 0.0054, 0.2632, 0.3561], ["Ge", 0.0036, 0.7556, 0.3565], ["Ge", 0.5048, 0.258, 0.3561], ["Ge", 0.4972, 0.7482, 0.3543], ["Ge", 0.1264, 0.1236, 0.3103], ["Ge", 0.3736, 0.3764, 0.3103], ["Ge", 0.1264, 0.6236, 0.3103], ["Ge", 0.3736, 0.8764, 0.3103], ["Ge", 0.6264, 0.1236, 0.3103], ["Ge", 0.8736, 0.3764, 0.3103], ["Ge", 0.6264, 0.6236, 0.3103], ["Ge", 0.8736, 0.8764, 0.3103], ["Ge", 0.0014, 0.9986, 0.265], ["Ge", 0.2486, 0.2514, 0.265], ["Ge", 0.0014, 0.4986, 0.265], ["Ge", 0.2486, 0.7514, 0.265], ["Ge", 0.5014, 0.9986, 0.265], ["Ge", 0.7486, 0.2514, 0.265], ["Ge", 0.5014, 0.4986, 0.265], ["Ge", 0.7486, 0.7514, 0.265], ["Ge", 0.3736, 0.1236, 0.2206], ["Ge", 0.3736, 0.6236, 0.2206], ["Ge", 0.8736, 0.1236, 0.2206], ["Ge", 0.8736, 0.6236, 0.2206], ["Si", 0.1264, 0.3764, 0.2206], ["Si", 0.1264, 0.8764, 0.2206], ["Si", 0.6264, 0.3764, 0.2206], ["Si", 0.6264, 0.8764, 0.2206], ["Si", 0.2486, 0.9986, 0.1773], ["Si", 0.2486, 0.4986, 0.1773], ["Si", 0.7486, 0.9986, 0.1773], ["Si", 0.7486, 0.4986, 0.1773], ["Ge", 0.0014, 0.2514, 0.1773], ["Ge", 0.0014, 0.7514, 0.1773], ["Ge", 0.5014, 0.2514, 0.1773], ["Ge", 0.5014, 0.7514, 0.1773], ["Ge", 0.1264, 0.1236, 0.133], ["Ge", 0.3736, 0.3764, 0.133], ["Ge", 0.1264, 0.6236, 0.133], ["Ge", 0.3736, 0.8764, 0.133], ["Ge", 0.6264, 0.1236, 0.133], ["Ge", 0.8736, 0.3764, 0.133], ["Ge", 0.6264, 0.6236, 0.133], ["Ge", 0.8736, 0.8764, 0.133], ["Ge", 0.0017, 0.0022, 0.0882], ["Ge", 0.259, 0.239, 0.0863], ["Ge", 0.0104, 0.4892, 0.0875], ["Ge", 0.2513, 0.7491, 0.0896], ["Ge", 0.51, 0.9971, 0.0845], ["Ge", 0.7446, 0.2554, 0.0858], ["Ge", 0.5036, 0.5014, 0.0845], ["Ge", 0.7549, 0.7423, 0.0871], ["Ge", 0.3859, 0.1207, 0.0359], ["Ge", 0.3603, 0.6212, 0.0421], ["Ge", 0.86, 0.1138, 0.0448], ["Ge", 0.8879, 0.6166, 0.043], ["Si", 0.1248, 0.3495, 0.0438], ["Si", 0.1421, 0.8849, 0.048], ["Si", 0.642, 0.3899, 0.0365], ["Si", 0.6375, 0.8666, 0.042], ["Si", 0.2847, 0.962, 0.9979], ["Si", 0.2369, 0.4756, 0.0018], ["Si", 0.7764, 0.9681, 0.9981], ["Si", 0.8132, 0.475, 0.9929], ["Ge", 0.9871, 0.2257, 0.998], ["Ge", 0.0063, 0.7719, 0.0058], ["Ge", 0.4874, 0.293, 0.9931], ["Ge", 0.4934, 0.7556, 0.0001], ["Mg", 0.2266, 0.4956, 0.7578], ["Mg", 0.648, 0.4908, 0.8536], ["Mg", 0.2905, 0.8126, 0.8359], ["Mg", 0.2314, 0.1071, 0.6886], ["Al", 0.9173, 0.4157, 0.8549], ["O", 0.5298, 0.3464, 0.5656], ["O", 0.6906, 0.9999, 0.7765], ["O", 0.0221, 0.3317, 0.8844], ["O", 0.3519, 0.5965, 0.9225], ["Mg", 0.6858, 0.6116, 0.7607], ["O", 0.5722, 0.8671, 0.543], ["O", 0.0641, 0.9864, 0.8857], ["O", 0.2293, 0.5623, 0.5606], ["Mg", 0.8714, 0.4046, 0.5206], ["Al", 0.3596, 0.5488, 0.8702], ["O", 0.8341, 0.1012, 0.8678], ["O", 0.5812, 0.9844, 0.624], ["O", 0.7623, 0.8488, 0.7085], ["Mg", 0.3722, 0.2139, 0.738], ["Mg", 0.4974, 0.0186, 0.8571], ["O", 0.0086, 0.1458, 0.9508], ["O", 0.5292, 0.7534, 0.6338], ["Al", 0.5869, 0.4692, 0.5355], ["O", 0.3658, 0.8307, 0.7807], ["O", 0.8664, 0.826, 0.888], ["Mg", 0.3358, 0.3387, 0.6431], ["O", 0.6153, 0.7463, 0.7871], ["Mg", 0.4015, 0.9183, 0.5321], ["O", 0.3648, 0.4108, 0.9888], ["Al", 0.7361, 0.2201, 0.8563], ["O", 0.2608, 0.2809, 0.6936], ["Mg", 0.6168, 0.7663, 0.6918], ["Al", 0.5282, 0.013, 0.6767], ["O", 0.7791, 0.811, 0.4877], ["Mg", 0.9987, 0.1537, 0.8816], ["O", 0.5104, 0.3475, 0.6611], ["O", 0.872, 0.9799, 0.6303], ["O", 0.015, 0.4701, 0.492], ["Mg", 0.364, 0.6558, 0.5379], ["O", 0.1069, 0.1687, 0.8244], ["Mg", 0.4479, 0.6816, 0.7859], ["Mg", 0.476, 0.5191, 0.9528], ["Mg", 0.1059, 0.3544, 0.6854], ["Mg", 0.0389, 0.9614, 0.9469], ["O", 0.154, 0.0221, 0.6439], ["O", 0.5847, 0.1783, 0.8607], ["Mg", 0.5985, 0.1522, 0.789], ["O", 0.6618, 0.4961, 0.6194], ["Mg", 0.1115, 0.2967, 0.5846], ["O", 0.0476, 0.694, 0.4621], ["O", 0.6631, 0.0933, 0.6899], ["Mg", 0.659, 0.7066, 0.5252], ["O", 0.8463, 0.6054, 0.7379], ["Mg", 0.5425, 0.9041, 0.7767], ["Mg", 0.7909, 0.5929, 0.596], ["Al", 0.0993, 0.6027, 0.8446], ["O", 0.4337, 0.9104, 0.4715], ["Mg", 0.4686, 0.5024, 0.6976], ["O", 0.909, 0.3651, 0.9809], ["Al", 0.6044, 0.3506, 0.6156], ["O", 0.6172, 0.5929, 0.7025], ["Mg", 0.7562, 0.9662, 0.8993], ["Mg", 0.546, 0.7392, 0.8911], ["Mg", 0.0044, 0.4497, 0.9328], ["O", 0.6335, 0.0872, 0.4673], ["O", 0.8267, 0.5459, 0.9491], ["O", 0.2112, 0.0072, 0.9579], ["Al", 0.1404, 0.2176, 0.7728], ["O", 0.3996, 0.5339, 0.7544], ["O", 0.969, 0.5588, 0.8765], ["O", 0.0348, 0.271, 0.7379], ["O", 0.3202, 0.0697, 0.5388], ["O", 0.0748, 0.1146, 0.5668], ["O", 0.8115, 0.2534, 0.4941], ["O", 0.9714, 0.2357, 0.6586], ["Mg", 0.1891, 0.3201, 0.8509], ["Mg", 0.5215, 0.5918, 0.6146], ["O", 0.5257, 0.3424, 0.9409], ["Mg", 0.7769, 0.3693, 0.7757], ["Mg", 0.2403, 0.083, 0.5942], ["O", 0.9748, 0.0011, 0.4889], ["O", 0.8773, 0.0818, 0.7326], ["Mg", 0.0308, 0.6171, 0.6707], ["O", 0.7228, 0.2545, 0.6227], ["Al", 0.7471, 0.9954, 0.724], ["O", 0.0757, 0.772, 0.9553], ["O", 0.6461, 0.4728, 0.7929], ["O", 0.1675, 0.8529, 0.5065], ["O", 0.146, 0.517, 0.964], ["O", 0.3071, 0.2047, 0.876], ["Mg", 0.8758, 0.348, 0.6233], ["O", 0.1366, 0.1375, 0.461], ["Mg", 0.3494, 0.9273, 0.7311], ["O", 0.9808, 0.8118, 0.5632], ["O", 0.5131, 0.4433, 0.4873], ["Mg", 0.004, 0.0846, 0.6273], ["O", 0.7449, 0.7717, 0.5882], ["O", 0.8005, 0.0121, 0.5543], ["O", 0.1238, 0.754, 0.8606], ["O", 0.3825, 0.8636, 0.9814], ["O", 0.7417, 0.5208, 0.5363], ["Mg", 0.7308, 0.7985, 0.8333], ["O", 0.404, 0.0916, 0.6911], ["O", 0.0175, 0.7701, 0.6968], ["O", 0.233, 0.096, 0.7531], ["O", 0.4682, 0.4385, 0.8558], ["Al", 0.6011, 0.8482, 0.5976], ["O", 0.2544, 0.3275, 0.7854], ["O", 0.9125, 0.8776, 0.8085], ["O", 0.3283, 0.7994, 0.5722], ["O", 0.1025, 0.5071, 0.7121], ["O", 0.212, 0.5017, 0.8623], ["Mg", 0.6269, 0.2641, 0.7], ["O", 0.1609, 0.6916, 0.6284], ["Mg", 0.1325, 0.8533, 0.6675], ["O", 0.7897, 0.3361, 0.7126], ["O", 0.4564, 0.0582, 0.796], ["O", 0.6886, 0.6499, 0.8708], ["Mg", 0.9662, 0.8269, 0.5018], ["Mg", 0.2353, 0.0538, 0.8997], ["O", 0.1488, 0.4203, 0.6282], ["Mg", 0.4618, 0.2809, 0.8865], ["Mg", 0.1506, 0.7601, 0.5684], ["Al", 0.9081, 0.2224, 0.7113], ["Al", 0.9962, 0.8635, 0.8579], ["Mg", 0.1904, 0.4881, 0.5075], ["Mg", 0.8982, 0.7799, 0.7372], ["Mg", 0.6918, 0.9641, 0.5111], ["Mg", 0.835, 0.66, 0.9034], ["Mg", 0.3484, 0.7672, 0.6353], ["O", 0.7591, 0.2161, 0.8011], ["O", 0.9223, 0.4258, 0.8015], ["Mg", 0.7298, 0.082, 0.6266], ["O", 0.8927, 0.5261, 0.6409], ["O", 0.6151, 0.895, 0.8697], ["O", 0.5545, 0.6837, 0.955], ["O", 0.7178, 0.013, 0.9559], ["Mg", 0.1949, 0.6647, 0.9324], ["Mg", 0.3752, 0.2483, 0.5421], ["Mg", 0.9892, 0.5281, 0.7588], ["O", 0.2758, 0.6357, 0.4839], ["O", 0.3686, 0.544, 0.6407], ["Mg", 0.2918, 0.0848, 0.817], ["O", 0.5248, 0.6083, 0.5523], ["Mg", 0.1541, 0.0364, 0.5154], ["Mg", 0.913, 0.145, 0.5363], ["O", 0.4098, 0.6824, 0.8476], ["O", 0.9032, 0.8948, 0.9872], ["O", 0.5243, 0.8983, 0.7139], ["O", 0.295, 0.8555, 0.6814], ["Mg", 0.4816, 0.4109, 0.7894], ["Al", 0.223, 0.5505, 0.6158], ["Mg", 0.8503, 0.0544, 0.799], ["O", 0.3299, 0.9619, 0.8623], ["O", 0.1163, 0.5956, 0.7914], ["Mg", 0.775, 0.517, 0.6878], ["O", 0.2654, 0.3263, 0.497], ["O", 0.2841, 0.2511, 0.5939], ["O", 0.5287, 0.2783, 0.7518], ["Al", 0.8607, 0.8892, 0.5857], ["O", 0.9427, 0.3167, 0.5667], ["O", 0.623, 0.6488, 0.4624], ["O", 0.7715, 0.3694, 0.8705]]}, "structure_after_r2scan": {"lattice_angstrom": [[11.229, 0.0, 0.0], [0.0, 11.229, 0.0], [0.0, 0.0, 31.668]], "sites_fractional": [["Ge", 0.0088, 0.0324, 0.4356], ["Ge", 0.2181, 0.2557, 0.4443], ["Ge", 0.9905, 0.5461, 0.4447], ["Ge", 0.1703, 0.7598, 0.4626], ["Ge", 0.5043, 0.0201, 0.4349], ["Ge", 0.7246, 0.2235, 0.4448], ["Ge", 0.5072, 0.5199, 0.4392], ["Ge", 0.7014, 0.7466, 0.4373], ["Ge", 0.3612, 0.1425, 0.3992], ["Ge", 0.3521, 0.6437, 0.4035], ["Ge", 0.8636, 0.1357, 0.3945], ["Ge", 0.8474, 0.6291, 0.3969], ["Si", 0.1206, 0.4047, 0.3997], ["Si", 0.1228, 0.8788, 0.4], ["Si", 0.6249, 0.3774, 0.4005], ["Si", 0.6119, 0.8857, 0.3907], ["Si", 0.2497, 0.9993, 0.3561], ["Si", 0.2568, 0.5063, 0.3551], ["Si", 0.7508, 0.9993, 0.3524], ["Si", 0.7436, 0.4913, 0.3534], ["Ge", 0.0036, 0.2629, 0.3556], ["Ge", 0.9975, 0.7503, 0.3562], ["Ge", 0.501, 0.2553, 0.3551], ["Ge", 0.492, 0.7428, 0.3538], ["Ge", 0.1264, 0.1236, 0.3103], ["Ge", 0.3736, 0.3764, 0.3103], ["Ge", 0.1264, 0.6236, 0.3103], ["Ge", 0.3736, 0.8764, 0.3103], ["Ge", 0.6264, 0.1236, 0.3103], ["Ge", 0.8736, 0.3764, 0.3103], ["Ge", 0.6264, 0.6236, 0.3103], ["Ge", 0.8736, 0.8764, 0.3103], ["Ge", 0.0014, 0.9986, 0.265], ["Ge", 0.2486, 0.2514, 0.265], ["Ge", 0.0014, 0.4986, 0.265], ["Ge", 0.2486, 0.7514, 0.265], ["Ge", 0.5014, 0.9986, 0.265], ["Ge", 0.7486, 0.2514, 0.265], ["Ge", 0.5014, 0.4986, 0.265], ["Ge", 0.7486, 0.7514, 0.265], ["Ge", 0.3736, 0.1236, 0.2206], ["Ge", 0.3736, 0.6236, 0.2206], ["Ge", 0.8736, 0.1236, 0.2206], ["Ge", 0.8736, 0.6236, 0.2206], ["Si", 0.1264, 0.3764, 0.2206], ["Si", 0.1264, 0.8764, 0.2206], ["Si", 0.6264, 0.3764, 0.2206], ["Si", 0.6264, 0.8764, 0.2206], ["Si", 0.2486, 0.9986, 0.1773], ["Si", 0.2486, 0.4986, 0.1773], ["Si", 0.7486, 0.9986, 0.1773], ["Si", 0.7486, 0.4986, 0.1773], ["Ge", 0.0014, 0.2514, 0.1773], ["Ge", 0.0014, 0.7514, 0.1773], ["Ge", 0.5014, 0.2514, 0.1773], ["Ge", 0.5014, 0.7514, 0.1773], ["Ge", 0.1264, 0.1236, 0.133], ["Ge", 0.3736, 0.3764, 0.133], ["Ge", 0.1264, 0.6236, 0.133], ["Ge", 0.3736, 0.8764, 0.133], ["Ge", 0.6264, 0.1236, 0.133], ["Ge", 0.8736, 0.3764, 0.133], ["Ge", 0.6264, 0.6236, 0.133], ["Ge", 0.8736, 0.8764, 0.133], ["Ge", 0.9987, 0.0049, 0.0886], ["Ge", 0.2561, 0.2398, 0.0869], ["Ge", 0.0059, 0.4919, 0.0881], ["Ge", 0.2477, 0.7526, 0.0906], ["Ge", 0.5044, 0.001, 0.0851], ["Ge", 0.7426, 0.2557, 0.0873], ["Ge", 0.5003, 0.5026, 0.0855], ["Ge", 0.7524, 0.7433, 0.088], ["Ge", 0.3752, 0.1192, 0.035], ["Ge", 0.3534, 0.621, 0.044], ["Ge", 0.8551, 0.1161, 0.0456], ["Ge", 0.8786, 0.6138, 0.0431], ["Si", 0.1169, 0.3486, 0.0461], ["Si", 0.1336, 0.8831, 0.0485], ["Si", 0.6334, 0.385, 0.0384], ["Si", 0.6291, 0.8663, 0.0448], ["Si", 0.2707, 0.9608, 0.997], ["Si", 0.2316, 0.473, 0.006], ["Si", 0.7669, 0.9669, 0.0015], ["Si", 0.7933, 0.4734, 0.9949], ["Ge", 0.9767, 0.2339, 0.9989], ["Ge", 0.9979, 0.7676, 0.007], ["Ge", 0.4775, 0.2926, 0.9943], ["Ge", 0.4829, 0.7584, 0.0036], ["Mg", 0.18, 0.4807, 0.7605], ["Mg", 0.6029, 0.4891, 0.8537], ["Mg", 0.2288, 0.802, 0.8389], ["Mg", 0.1774, 0.1075, 0.6899], ["Al", 0.8717, 0.4148, 0.8579], ["O", 0.5002, 0.3348, 0.566], ["O", 0.642, 0.994, 0.7776], ["O", 0.9848, 0.3316, 0.8844], ["O", 0.3566, 0.6091, 0.9228], ["Mg", 0.6348, 0.6058, 0.7617], ["O", 0.5348, 0.8453, 0.5461], ["O", 0.0186, 0.9864, 0.8896], ["O", 0.228, 0.5089, 0.5589], ["Mg", 0.8487, 0.3998, 0.5216], ["Al", 0.3205, 0.5515, 0.8728], ["O", 0.7846, 0.1031, 0.8735], ["O", 0.5418, 0.9691, 0.6258], ["O", 0.7071, 0.8473, 0.7058], ["Mg", 0.3287, 0.1957, 0.7415], ["Mg", 0.447, 0.0195, 0.8579], ["O", 0.9954, 0.1504, 0.9528], ["O", 0.4905, 0.7359, 0.634], ["Al", 0.5594, 0.4557, 0.535], ["O", 0.2954, 0.8423, 0.7806], ["O", 0.8258, 0.8228, 0.9005], ["Mg", 0.3003, 0.3276, 0.6456], ["O", 0.5557, 0.7435, 0.786], ["Mg", 0.3665, 0.9057, 0.5314], ["O", 0.3596, 0.4141, 0.9906], ["Al", 0.6881, 0.2189, 0.8594], ["O", 0.2229, 0.2766, 0.6966], ["Mg", 0.5652, 0.7537, 0.6916], ["Al", 0.4815, 0.0015, 0.677], ["O", 0.7439, 0.8048, 0.4882], ["Mg", 0.9517, 0.1515, 0.8846], ["O", 0.4724, 0.3351, 0.6615], ["O", 0.8317, 0.9762, 0.6274], ["O", 0.9938, 0.4685, 0.4934], ["Mg", 0.3357, 0.6353, 0.5381], ["O", 0.0513, 0.1589, 0.8275], ["Mg", 0.386, 0.6841, 0.7842], ["Mg", 0.475, 0.5207, 0.9538], ["Mg", 0.0653, 0.3474, 0.6883], ["Mg", 0.0184, 0.9601, 0.9498], ["O", 0.1143, 0.0097, 0.6449], ["O", 0.5353, 0.178, 0.861], ["Mg", 0.5535, 0.1507, 0.7915], ["O", 0.6274, 0.4824, 0.6224], ["Mg", 0.0778, 0.2908, 0.585], ["O", 0.0155, 0.7017, 0.4663], ["O", 0.6115, 0.0843, 0.6923], ["Mg", 0.6271, 0.6965, 0.5259], ["O", 0.797, 0.5961, 0.7376], ["Mg", 0.4924, 0.9046, 0.7746], ["Mg", 0.7552, 0.5801, 0.5973], ["Al", 0.0491, 0.6076, 0.8502], ["O", 0.4674, 0.9407, 0.4798], ["Mg", 0.421, 0.4947, 0.6991], ["O", 0.8993, 0.3757, 0.9805], ["Al", 0.5697, 0.3376, 0.6167], ["O", 0.5706, 0.582, 0.7034], ["Mg", 0.7127, 0.961, 0.9032], ["Mg", 0.4995, 0.7368, 0.8964], ["Mg", 0.0011, 0.4498, 0.931], ["O", 0.6281, 0.1007, 0.4617], ["O", 0.7677, 0.5456, 0.953], ["O", 0.1938, 0.9992, 0.9569], ["Al", 0.0932, 0.2067, 0.7772], ["O", 0.3504, 0.5286, 0.7554], ["O", 0.9206, 0.5566, 0.8806], ["O", 0.992, 0.2624, 0.7405], ["O", 0.2924, 0.0608, 0.5423], ["O", 0.0436, 0.108, 0.567], ["O", 0.8005, 0.2528, 0.492], ["O", 0.9346, 0.2241, 0.6611], ["Mg", 0.1461, 0.2979, 0.8527], ["Mg", 0.4862, 0.5738, 0.6149], ["O", 0.5098, 0.3376, 0.9414], ["Mg", 0.733, 0.3639, 0.7776], ["Mg", 0.2063, 0.0742, 0.596], ["O", 0.9585, 0.9978, 0.4875], ["O", 0.8311, 0.0743, 0.734], ["Mg", 0.0004, 0.5877, 0.6638], ["O", 0.6866, 0.2406, 0.6247], ["Al", 0.7014, 0.9902, 0.7261], ["O", 0.0668, 0.7637, 0.9569], ["O", 0.5993, 0.4659, 0.7938], ["O", 0.1684, 0.8606, 0.5062], ["O", 0.1407, 0.5115, 0.9683], ["O", 0.261, 0.2154, 0.8879], ["Mg", 0.8393, 0.3339, 0.6236], ["O", 0.1219, 0.1318, 0.4591], ["Mg", 0.2975, 0.901, 0.7223], ["O", 0.9507, 0.8154, 0.5609], ["O", 0.4922, 0.4344, 0.4857], ["Mg", 0.966, 0.0778, 0.626], ["O", 0.713, 0.7608, 0.5899], ["O", 0.7662, 0.9958, 0.548], ["O", 0.0623, 0.7629, 0.8568], ["O", 0.3732, 0.8649, 0.983], ["O", 0.7135, 0.5086, 0.5378], ["Mg", 0.6728, 0.801, 0.8325], ["O", 0.3482, 0.0687, 0.6905], ["O", 0.9613, 0.7466, 0.6806], ["O", 0.1787, 0.0874, 0.7529], ["O", 0.4185, 0.4363, 0.8566], ["Al", 0.5655, 0.8317, 0.5995], ["O", 0.2053, 0.3186, 0.7902], ["O", 0.8425, 0.8846, 0.8202], ["O", 0.2957, 0.7786, 0.5712], ["O", 0.0567, 0.5003, 0.7151], ["O", 0.1637, 0.5392, 0.8814], ["Mg", 0.5829, 0.2564, 0.7023], ["O", 0.1225, 0.6689, 0.6182], ["Mg", 0.0861, 0.835, 0.6598], ["O", 0.7461, 0.3251, 0.7146], ["O", 0.4127, 0.0556, 0.7948], ["O", 0.6391, 0.6498, 0.8709], ["Mg", 0.9172, 0.8315, 0.5009], ["Mg", 0.1921, 0.0578, 0.8976], ["O", 0.1033, 0.4147, 0.6304], ["Mg", 0.4183, 0.282, 0.8903], ["Mg", 0.1186, 0.7647, 0.564], ["Al", 0.8667, 0.2143, 0.7131], ["Al", 0.9396, 0.8659, 0.8645], ["Mg", 0.1723, 0.4695, 0.5041], ["Mg", 0.841, 0.7549, 0.7188], ["Mg", 0.6354, 0.955, 0.5099], ["Mg", 0.7822, 0.6572, 0.9071], ["Mg", 0.3086, 0.7373, 0.6325], ["O", 0.7133, 0.2115, 0.8041], ["O", 0.8712, 0.4282, 0.8043], ["Mg", 0.6873, 0.0704, 0.6307], ["O", 0.8533, 0.5063, 0.6416], ["O", 0.5651, 0.8949, 0.8733], ["O", 0.5459, 0.6886, 0.9591], ["O", 0.7024, 0.0137, 0.9607], ["Mg", 0.1858, 0.6519, 0.9349], ["Mg", 0.3448, 0.2392, 0.5452], ["Mg", 0.9442, 0.5269, 0.7619], ["O", 0.2382, 0.6316, 0.4858], ["O", 0.3298, 0.5322, 0.6412], ["Mg", 0.2502, 0.01, 0.8025], ["O", 0.497, 0.5926, 0.5528], ["Mg", 0.1296, 0.0372, 0.5153], ["Mg", 0.8796, 0.1335, 0.5344], ["O", 0.3502, 0.6797, 0.8444], ["O", 0.8936, 0.8932, 0.9915], ["O", 0.4701, 0.8833, 0.7131], ["O", 0.2408, 0.8082, 0.6794], ["Mg", 0.4342, 0.4066, 0.7906], ["Al", 0.191, 0.5294, 0.6112], ["Mg", 0.8004, 0.0504, 0.8029], ["O", 0.2809, 0.9555, 0.8608], ["O", 0.078, 0.5728, 0.7987], ["Mg", 0.7285, 0.5016, 0.687], ["O", 0.249, 0.3105, 0.4957], ["O", 0.2476, 0.2423, 0.5967], ["O", 0.481, 0.2725, 0.7529], ["Al", 0.8231, 0.8826, 0.5834], ["O", 0.9093, 0.3055, 0.568], ["O", 0.5987, 0.643, 0.4619], ["O", 0.7249, 0.3682, 0.8727]]}, "definitions": "The barrier for holes is the channel's valence edge less the insulator's, and that for electrons is the insulator's conduction edge less the channel's. By our own rule, the glass's valence edge passes over one filled level for every 20 anions, which in oxides usually puts it 0.2 to 0.7 eV under the highest, and with nitrogen can put it further. Its conduction edge passes over up to as many empty levels that are spread over fewer than ten atoms.", "run_times": ["r²SCAN and HSE06 on the channel's crystal in our DFT code (8 atoms): 227 s on 16 vCPUs (AMD EPYC).", "melt, quench and vibrations of the glass with PET-MAD, 6 runs (126 atoms): 2,616 to 4,400 s each on 4 vCPUs (AMD EPYC).", "r²SCAN relaxation of the glass in our DFT code, 6 runs (126 atoms): 61 to 354 s each on 16 vCPUs (AMD EPYC, Intel Xeon).", "levels of the glass in our DFT code, once with HSE06 and twice with dielectric-dependent PBE0, 6 runs (126 atoms): 252 to 393 s each on 16 vCPUs (AMD EPYC, Intel Xeon).", "melt and quench of the insulator on the channel with PET-MAD, 10 runs (251 atoms): 642 to 1,968 s each on 16 vCPUs (AMD EPYC, Intel Xeon).", "r²SCAN relaxation of the stack in our DFT code, 10 runs (251 atoms): 176 to 563 s each on 16 vCPUs (AMD EPYC, Intel Xeon)."]}